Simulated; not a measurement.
{"formula": "Cs3CeY2S6", "space_group": "C2/m", "property": "band gap", "method": {"name": "HSE06, without phonons or spin–orbit coupling", "program": "dft", "known_error": "We have no test on such magnets, and in our tests on 44 magnetic insulators of 3d metals HSE06 missed the measured gap by 0.7 eV on average."}, "notes": ["Coordinates of k are in the reciprocal axes of the conventional cell.", "The remaining notes are on the crystal's structure and ground state.", "r²SCAN leaves the 4f electron of trivalent Ce at the Fermi level, which can make an insulator a metal. A partly filled 4f shell has several states in r²SCAN, and a calculation can end in one that is up to 0.1 eV per atom above the lowest.", "r²SCAN+rVV10 can choose the wrong magnetic order, or give one to a crystal that really has none."], "caution": "The crystal's structure or ground state is in some doubt; see the notes after the results.", "structure": {"cell": {"a": 7.149, "b": 12.382, "c": 8.37, "beta": 106.55}, "sites": [["Cs", "2a", 0, 0, 0], ["Cs", "4g", 0, 0.3353, 0], ["Ce", "2d", 0, 0.5, 0.5], ["Y", "4h", 0, 0.1668, 0.5], ["S", "4i", 0.2184, 0, 0.684], ["S", "8j", 0.2332, 0.3285, 0.6848]], "relaxed_in": "r²SCAN+rVV10", "starting_structure": "a calculated one from the Alexandria database"}, "values": {"band_gap_eV": 2.78, "gap_type": "direct", "valence_top_at": "zone-boundary point k = (0, 1, 0)", "conduction_bottom_at": "zone-boundary point k = (0, 1, 0)", "least_direct_gap_eV": 2.78}, "ground_state": {"method": "r²SCAN+rVV10", "program": "dft", "energy_above_hull_meV_per_atom": 6, "band_gap_eV": 0.58, "magnetic_order": "ferromagnetic", "kind_of_order_is_decided_in_this_method": false}, "notes_on_the_results": {"notes": ["Both edges belong to the majority spin.", "The remaining notes are on the crystal's structure and ground state.", "The magnetic order is undecided, since the lowest states are too close to rank with confidence. The spins lie 7.1 Å or more apart and hardly couple, so they would be paramagnetic at all but the lowest temperatures."]}, "run_times": {"this_property": ["HSE06 single point with band energies (12 atoms, 3×3×3 k-mesh, bands at 5 k-points, spin-polarised): 3.6 min on 16 vCPUs (AMD EPYC)."]}}